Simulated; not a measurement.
{"material": "amorphous SiO₂/largely crystalline HfO₂ with an oxide layer of 75% Pa and 25% Nb", "family": "dipole layers between amorphous silica and largely crystalline hafnia", "design": {"dopant": "Nb", "codopant": "Pa", "share": 75}, "added_cations_1e14_per_cm2": {"Nb": 1.81, "Pa": 5.44}, "method": "Learned potentials made this structure. NEP89 quenched the two films, and PET-MAD relaxed them, and then, with every mass set to 25 u, melted the middle of the stack at 5000 K, held it at 3200 K for 4.5 ps, cooled it to 1400 K in 9 ps and then to 100 K, and relaxed it. r²SCAN at 500 eV (PAW, Γ point, dipole correction) then relaxed it for up to 12 steps, towards 0.12 eV/Å. Atoms tagged 0 stayed where the potentials put them, and those tagged 2 moved as one body. The undoped stacks' and crystalline oxides' values were calculated beforehand in the DFT code, with the same PAW files. A threshold shift is the vacuum step of a blank, which is the same stack with a layer of HfO₂, less this stack's.", "check_against_measurements": "This method missed its check: for six elements, differences between mean shifts were 0.32 V off, where 0.25 was allowed and predicting no change gives 0.44. That supports a large change's direction, and not its size. The other quantities are unchecked. No measured shift was compared for Nb. No measured shift was compared for Pa.", "limits": "There is no silicon channel, gate metal or fixed charge, and the layer was put at the interface by hand. The potentials have no explicit long-range electrostatics. PET-MAD's energies favour large dipoles more than r²SCAN's do, so it probably exaggerates differences between layers. The slab's free faces can set its gap. The melt's height is fixed by an assumed volume for each oxide, which the added thickness mostly repeats.", "note": "This is one small glass. Its step scatters from glass to glass by 0.6 to 1.2 V, depending on the layer, so only the mean of many is a prediction. A state's shares are as the DFT code divides it among the atoms, and another division would give other shares.", "zero_of_the_shifts": "The blank only adds HfO₂ to HfO₂, which should shift nothing, yet its vacuum step lies 0.26 ± 0.05 V from that of the stack with no layer, for an unknown cause. So the zero of these shifts is unsure by about that much, and those from the blank were mostly more negative than the measured ones. This layer's mean shift is negative from the blank and positive from the stack with no layer, so the calculation doesn't show which way it moves a threshold.", "threshold_shift_of_all_cells_V": {"mean": -0.155, "standard_error": 0.06, "cells": 128, "mean_from_the_stack_with_no_layer": 0.11}, "r2SCAN": {"vacuum_step_hafnia_less_silica_eV": -1.454, "slab_gap_eV": 2.912, "highest_filled_state_shares": {"Si": 0.0, "O": 0.94, "Hf": 0.05, "Pa": 0.01, "Nb": 0.0}, "lowest_empty_state_shares": {"Si": 0.0, "O": 0.1, "Hf": 0.0, "Pa": 0.9, "Nb": 0.0}, "threshold_shift_V": 0.833, "largest_force_left_eV_per_angstrom": 0.112, "dopants": {"Nb": {"effective_coordination_number": 4.36, "oxygen_bond_angstrom": 1.9, "share_of_its_oxygens_on_Si": 0.11, "share_of_its_oxygens_on_Hf": 0.33}, "Pa": {"effective_coordination_number": 5.61, "oxygen_bond_angstrom": 2.196, "share_of_its_oxygens_on_Si": 0.34, "share_of_its_oxygens_on_Hf": 0.41}}, "Si_O_Si_bridges": 42, "oxygens_on_one_Si": 12, "O_O_bonds": 0}, "structure_from_the_learned_potentials": {"cell_angstrom": [10.5, 10.5, 30.0], "elements": "Si O O Si Si O O O O Si O O O Si O Si O Si O O O O Si O Si Si Si Si O O Si O O O Si Si Si Si O O O O Si O O O Si O O O O O O O O Si O O O O O O O O O Si O Si O Si O Si O O O Hf O O Hf O Hf Hf Hf O O Hf Hf O Hf O O O Hf O Hf O O O O O Hf Hf O O Hf O Hf O O O O O O Hf Hf O O Hf O O O O O Hf O Hf O O O Hf O Hf O O O Hf Hf O O Hf O O O O Pa O O O O O O O Pa O Pa O O O Pa Pa O O O O O Nb Nb O O O O Pa", "tags": "0111101011101010110111000111001100110100100001010011111111011110001000012122112121212112222112111121222122111121111221221211222222122112121121211111111111111111111111111111", "positions_angstrom": [[6.169, 8.598, 8.518], [1.23, 2.558, 14.902], [10.067, 3.114, 9.819], [10.382, 8.97, 11.615], [7.864, 3.612, 12.166], [3.147, 6.063, 6.759], [3.89, 5.027, 9.651], [7.966, 6.501, 6.016], [5.396, 8.332, 9.944], [8.265, 0.556, 11.316], [6.654, 4.102, 11.21], [3.481, 0.656, 8.179], [8.043, 1.992, 12.002], [1.668, 5.991, 7.45], [6.128, 7.878, 12.412], [1.436, 3.488, 6.15], [3.348, 6.723, 11.281], [0.312, 6.061, 15.461], [7.749, 8.847, 8.71], [1.46, 7.09, 14.886], [4.938, 1.265, 10.206], [2.286, 9.389, 13.554], [9.06, 3.06, 6.496], [9.16, 4.525, 7.14], [2.323, 1.757, 8.367], [0.061, 3.967, 11.11], [4.123, 4.013, 13.408], [2.543, 5.835, 10.192], [2.502, 4.258, 5.137], [5.231, 5.897, 5.359], [8.475, 7.574, 9.495], [9.154, 4.51, 11.717], [0.892, 1.212, 8.888], [1.892, 6.64, 8.929], [5.674, 9.088, 11.391], [1.049, 8.504, 14.17], [6.396, 6.218, 6.503], [1.148, 3.724, 13.785], [6.425, 4.864, 7.44], [9.197, 1.808, 7.529], [9.608, 8.132, 10.491], [5.918, 7.503, 7.359], [6.14, 3.351, 6.863], [2.119, 2.193, 6.814], [5.834, 2.175, 7.933], [2.825, 2.639, 9.656], [3.899, 4.96, 5.787], [6.888, 10.157, 11.329], [10.445, 3.09, 5.556], [4.702, 3.563, 6.114], [4.665, 0.02, 16.846], [2.72, 1.01, 11.776], [1.231, 5.032, 10.762], [4.675, 3.279, 14.755], [4.21, 9.526, 11.848], [3.664, 2.03, 10.93], [4.144, 3.14, 12.001], [8.813, 0.781, 9.803], [7.493, 2.953, 5.981], [9.329, 1.128, 15.515], [7.337, 6.649, 10.174], [1.4, 9.382, 11.141], [9.42, 6.797, 15.74], [9.209, 6.753, 8.347], [0.376, 6.528, 6.529], [5.028, 0.92, 8.598], [9.461, 10.246, 12.047], [9.854, 1.72, 9.012], [5.696, 10.062, 8.098], [9.309, 6.097, 6.899], [1.32, 4.409, 7.51], [2.648, 9.916, 12.062], [7.351, 10.195, 23.045], [0.819, 5.395, 16.873], [2.097, 2.46, 24.811], [5.601, 3.831, 23.335], [6.094, 8.159, 16.581], [7.28, 0.504, 17.764], [3.853, 6.415, 24.438], [5.436, 3.419, 17.355], [2.1, 3.83, 23.338], [5.642, 10.352, 18.794], [9.1, 9.081, 23.338], [4.44, 1.473, 19.052], [5.603, 5.269, 24.862], [7.546, 2.319, 20.776], [0.439, 7.811, 20.606], [7.349, 7.669, 22.854], [0.353, 6.416, 24.438], [0.348, 7.668, 22.854], [9.1, 7.711, 24.811], [5.582, 8.873, 21.268], [0.551, 9.79, 17.16], [5.602, 0.02, 24.861], [8.022, 7.287, 17.062], [1.893, 0.871, 16.891], [8.981, 8.639, 21.07], [9.179, 3.623, 21.229], [2.098, 7.71, 24.813], [10.053, 0.963, 18.08], [2.1, 9.08, 23.339], [7.352, 6.416, 24.437], [3.845, 7.668, 22.855], [9.311, 1.091, 20.592], [0.351, 1.167, 24.436], [0.35, 10.194, 23.048], [0.457, 2.316, 20.693], [6.829, 5.638, 17.621], [2.095, 1.308, 20.407], [9.146, 6.712, 18.539], [0.347, 2.418, 22.852], [4.246, 8.894, 18.955], [0.223, 3.515, 18.971], [9.15, 4.938, 19.444], [7.109, 7.58, 20.719], [9.1, 0.019, 24.861], [3.844, 2.418, 22.852], [5.907, 4.76, 19.19], [0.352, 4.945, 23.048], [2.101, 0.018, 24.862], [2.031, 3.712, 21.228], [5.598, 2.461, 24.807], [2.084, 8.833, 21.288], [3.844, 7.905, 20.684], [2.103, 5.268, 24.863], [3.851, 1.167, 24.436], [9.098, 2.461, 24.807], [3.851, 4.944, 23.048], [5.598, 7.71, 24.81], [9.101, 3.832, 23.336], [6.922, 6.273, 15.04], [7.351, 1.167, 24.434], [3.85, 10.194, 23.048], [6.878, 0.533, 20.233], [3.72, 6.061, 17.429], [5.6, 9.082, 23.337], [3.653, 2.557, 20.683], [7.346, 2.42, 22.851], [5.677, 3.342, 21.111], [8.753, 10.111, 19.226], [9.102, 5.27, 24.861], [5.229, 6.5, 20.189], [7.352, 4.947, 23.046], [7.512, 5.664, 20.399], [2.144, 5.173, 18.579], [2.431, 3.372, 17.322], [7.557, 3.45, 19.15], [0.098, 9.144, 19.128], [8.91, 9.281, 17.105], [0.054, 8.088, 12.954], [0.126, 4.842, 14.39], [7.185, 8.663, 19.03], [3.86, 1.957, 16.821], [8.817, 3.673, 16.603], [6.822, 3.893, 15.707], [0.357, 9.433, 15.252], [0.165, 5.857, 20.38], [2.013, 8.435, 17.271], [3.946, 8.101, 16.842], [5.417, 5.812, 10.979], [6.67, 1.681, 15.528], [7.272, 9.374, 14.609], [2.313, 6.947, 19.699], [4.363, 7.897, 14.682], [0.67, 3.11, 12.362], [6.17, 7.798, 14.407], [7.805, 0.239, 15.9], [2.586, 4.434, 13.645], [5.027, 5.318, 13.086], [7.573, 3.827, 13.757], [3.882, 4.187, 19.454], [0.138, 2.55, 16.758]]}, "structure_after_r2SCAN": {"cell_angstrom": [10.5, 10.5, 30.0], "elements": "Si O O Si Si O O O O Si O O O Si O Si O Si O O O O Si O Si Si Si Si O O Si O O O Si Si Si Si O O O O Si O O O Si O O O O O O O O Si O O O O O O O O O Si O Si O Si O Si O O O Hf O O Hf O Hf Hf Hf O O Hf Hf O Hf O O O Hf O Hf O O O O O Hf Hf O O Hf O Hf O O O O O O Hf Hf O O Hf O O O O O Hf O Hf O O O Hf O Hf O O O Hf Hf O O Hf O O O O Pa O O O O O O O Pa O Pa O O O Pa Pa O O O O O Nb Nb O O O O Pa", "tags": "0111101011101010110111000111001100110100100001010011111111011110001000012122112121212112222112111121222122111121111221221211222222122112121121211111111111111111111111111111", "positions_angstrom": [[6.169, 8.598, 8.518], [1.339, 2.561, 14.9], [10.061, 3.115, 9.82], [10.414, 8.97, 11.574], [7.877, 3.601, 12.155], [3.147, 6.063, 6.759], [3.929, 5.054, 9.668], [7.966, 6.501, 6.016], [5.396, 8.318, 9.939], [8.283, 0.54, 11.306], [6.676, 4.138, 11.209], [3.481, 0.656, 8.179], [8.055, 1.983, 11.983], [1.668, 5.991, 7.45], [6.124, 7.858, 12.385], [1.436, 3.488, 6.15], [3.354, 6.712, 11.296], [0.334, 5.994, 15.432], [7.749, 8.847, 8.71], [1.477, 7.019, 14.841], [4.949, 1.259, 10.206], [2.307, 9.348, 13.529], [9.06, 3.06, 6.496], [9.16, 4.525, 7.14], [2.323, 1.757, 8.367], [0.084, 3.946, 11.111], [4.155, 4.006, 13.392], [2.555, 5.839, 10.193], [2.502, 4.258, 5.137], [5.231, 5.897, 5.359], [8.483, 7.581, 9.49], [9.188, 4.488, 11.749], [0.892, 1.212, 8.888], [1.892, 6.64, 8.929], [5.686, 9.083, 11.377], [1.075, 8.427, 14.106], [6.396, 6.218, 6.503], [1.202, 3.694, 13.757], [6.425, 4.864, 7.44], [9.197, 1.808, 7.529], [9.641, 8.15, 10.446], [5.918, 7.503, 7.359], [6.14, 3.351, 6.863], [2.119, 2.193, 6.814], [5.834, 2.175, 7.933], [2.834, 2.639, 9.661], [3.899, 4.96, 5.787], [6.9, 10.148, 11.324], [10.445, 3.09, 5.556], [4.702, 3.563, 6.114], [4.665, -0.013, 16.802], [2.761, 1.022, 11.815], [1.253, 5.008, 10.752], [4.676, 3.248, 14.74], [4.233, 9.535, 11.84], [3.682, 2.029, 10.928], [4.193, 3.149, 11.98], [8.823, 0.765, 9.797], [7.493, 2.953, 5.981], [9.423, 1.075, 15.484], [7.345, 6.668, 10.191], [1.425, 9.416, 11.108], [9.445, 6.738, 15.707], [9.209, 6.753, 8.347], [0.376, 6.528, 6.529], [5.028, 0.92, 8.598], [9.478, 10.226, 12.043], [9.854, 1.72, 9.012], [5.696, 10.062, 8.098], [9.309, 6.097, 6.899], [1.32, 4.409, 7.51], [2.67, 9.917, 12.051], [7.347, 10.17, 22.968], [0.846, 5.284, 16.824], [2.093, 2.435, 24.733], [5.597, 3.806, 23.258], [6.078, 8.111, 16.539], [7.299, 0.447, 17.706], [3.849, 6.39, 24.361], [5.414, 3.378, 17.28], [2.096, 3.805, 23.26], [5.668, 10.312, 18.747], [9.096, 9.056, 23.261], [4.442, 1.428, 18.977], [5.599, 5.245, 24.784], [7.55, 2.289, 20.715], [0.446, 7.775, 20.53], [7.345, 7.644, 22.776], [0.349, 6.392, 24.361], [0.344, 7.644, 22.776], [9.096, 7.686, 24.734], [5.573, 8.865, 21.176], [0.548, 9.758, 17.07], [5.598, -0.005, 24.784], [8.036, 7.268, 17.006], [1.877, 0.838, 16.794], [8.982, 8.623, 21.001], [9.176, 3.604, 21.149], [2.094, 7.685, 24.736], [10.07, 0.932, 18.021], [2.096, 9.056, 23.262], [7.348, 6.391, 24.36], [3.841, 7.644, 22.777], [9.318, 1.071, 20.534], [0.347, 1.142, 24.358], [0.346, 10.169, 22.97], [0.455, 2.294, 20.633], [6.865, 5.553, 17.529], [2.09, 1.274, 20.38], [9.153, 6.669, 18.46], [0.343, 2.393, 22.774], [4.262, 8.844, 18.873], [0.211, 3.483, 18.902], [9.129, 4.894, 19.354], [7.105, 7.554, 20.653], [9.096, -0.006, 24.784], [3.84, 2.393, 22.775], [5.89, 4.711, 19.119], [0.348, 4.92, 22.971], [2.097, -0.006, 24.785], [2.037, 3.698, 21.122], [5.594, 2.436, 24.73], [2.084, 8.816, 21.21], [3.84, 7.876, 20.608], [2.099, 5.243, 24.786], [3.847, 1.142, 24.359], [9.094, 2.436, 24.73], [3.847, 4.92, 22.971], [5.594, 7.686, 24.732], [9.097, 3.807, 23.258], [6.956, 6.262, 14.983], [7.347, 1.143, 24.357], [3.846, 10.169, 22.971], [6.898, 0.505, 20.168], [3.655, 6.041, 17.435], [5.596, 9.057, 23.26], [3.66, 2.512, 20.613], [7.342, 2.396, 22.774], [5.678, 3.314, 21.03], [8.781, 10.088, 19.176], [9.098, 5.245, 24.784], [5.228, 6.471, 20.112], [7.348, 4.922, 22.968], [7.505, 5.642, 20.309], [2.126, 5.119, 18.596], [2.409, 3.253, 17.388], [7.544, 3.41, 19.084], [0.093, 9.078, 19.033], [8.913, 9.24, 17.024], [0.11, 8.025, 12.869], [0.144, 4.784, 14.352], [7.205, 8.615, 18.955], [3.821, 1.902, 16.75], [8.844, 3.638, 16.548], [6.834, 3.908, 15.702], [0.347, 9.342, 15.175], [0.169, 5.815, 20.273], [2.031, 8.438, 17.189], [3.952, 8.068, 16.798], [5.43, 5.825, 10.988], [6.759, 1.7, 15.497], [7.24, 9.392, 14.577], [2.3, 6.92, 19.658], [4.37, 7.852, 14.654], [0.709, 3.069, 12.346], [6.177, 7.787, 14.38], [7.854, 0.232, 15.848], [2.618, 4.444, 13.597], [5.066, 5.31, 13.078], [7.542, 3.812, 13.74], [3.886, 4.139, 19.39], [0.151, 2.541, 16.71]]}, "run_times": ["melt and quench of 2 cells with the learned potential PET-MAD, 64 runs (172 atoms): 2,257 to 5,533 s each on 4 vCPUs (AMD EPYC, Intel Xeon).", "r²SCAN relaxation, 128 runs (172 atoms): 308 to 2,374 s each on 16 vCPUs (AMD EPYC, Intel Xeon).", "HSE06 single point, 4 runs (172 atoms): 555 to 691 s each on 16 vCPUs (AMD EPYC)."]}